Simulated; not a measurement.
{"formula": "LuNbN2", "space_group": "P6_3/mmc", "property": "elastic stiffness", "method": {"name": "r²SCAN, from the stresses under strains of about 1% with the atoms relaxed, at 0 K", "program": "dft", "known_error": "In our tests of r²SCAN on semiconductors and insulators without moments, the bulk modulus was typically 6% from the measured one (167 crystals), and the shear modulus 4%, mostly too high (57). The strained cells have tetrahedra with Blöchl's correction."}, "notes": ["The constants are the independent ones, in Voigt's notation, with x along a and y in the plane of a and b.", "The first three moduli are a polycrystal's, as Hill's means of Reuss's and Voigt's bounds, and they give the sound speeds and the Debye temperature. The hydrostatic bulk modulus is a single crystal's, in the limit of zero pressure. The minimum conductivity is Cahill's estimate of what vibrations alone would carry in the same solid fully disordered, at high temperature, and isn't the crystal's.", "An elastically stable crystal can still have unstable vibrations."], "caution": "The crystal's structure or ground state is in some doubt; see the notes after the results.", "values": {"bulk_modulus_GPa": 261, "shear_modulus_GPa": 187, "young_modulus_GPa": 453, "poisson_ratio": 0.21, "elastically_stable": true, "elastic_constants_GPa": {"C11": 499, "C12": 146, "C13": 128, "C33": 547, "C44": 189}, "density_g_per_cm3": 10.5, "hydrostatic_bulk_modulus_GPa": 261, "bulk_modulus_bounds_GPa": [261, 261], "shear_modulus_bounds_GPa": [187, 187], "universal_anisotropy_index": 0.02, "bulk_over_shear_modulus": 1.39, "young_moduli_along_x_y_z_GPa": [441, 441, 496], "linear_compressibilities_along_x_y_z_per_TPa": [1.31, 1.31, 1.22], "longitudinal_sound_speed_km_per_s": 6.96, "transverse_sound_speed_km_per_s": 4.21, "mean_sound_speed_km_per_s": 4.65, "debye_temperature_K": 611, "minimum_lattice_thermal_conductivity_W_per_m_K": 1.7}, "structure": {"cell": {"a": 3.145, "c": 10.876}, "sites": [["Lu", "2a", 0, 0, 0], ["Nb", "2c", "1/3", "2/3", 0.25], ["N", "4f", "1/3", "2/3", 0.6282]], "relaxed_in": "r²SCAN", "starting_structure": "a calculated one, made by putting other elements into a structure from the Materials Project or the Crystallography Open Database and relaxing it with the learned potential PET-OMat"}, "ground_state": {"method": "r²SCAN", "program": "dft", "energy_above_hull_meV_per_atom": 0, "magnetic_order": "none"}, "notes_on_the_results": {"notes": ["The remaining notes are on the crystal's structure and ground state.", "In r²SCAN, a gap as narrow as this crystal's is often half the real one, or less."]}, "run_times": {"this_property": ["r²SCAN relaxation in a fixed cell for the elastic constants, 4 runs (8 atoms, 3,087 k-points, 3 steps): 14 to 36 s each on 16 vCPUs (Intel Xeon), summing to 1.8 min."]}}